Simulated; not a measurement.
{"series": "CH2CH2OH* → CHCH2OH* + H*, on the clean faces of conductors", "what_changes": "the face", "about": "These values are gathered from the members' own records, and the series may have further members that aren't given here. A pair of members is compared in the methods that have both. The methods disagree on it if two put it in opposite orders, each by more than any stated margin, and it's otherwise too close to tell if one is within that margin. Signs are counted likewise. A percentage is null where the mean size is within the margin. Agreement between methods doesn't show that they're right.", "quantities": [{"quantity": "the reaction's energy, in eV", "methods_and_checks": ["Plane-wave PAW DFT. rev-vdW-DF2 made the structures and vibrations, from starts that learned potentials proposed, and r²SCAN+rVV10, optB88-vdW and RPBE are single points on those structures. optB88-vdW is close kin to rev-vdW-DF2, so their agreement shows little, and RPBE has no dispersion, so it binds large fragments too weakly. A star marks what is adsorbed. Each fragment is alone in its cell on a clean face, where a film that grows is crowded and rough. Energies are electronic, with no zero-point energy unless they say so. Against 9 binding energies of H, O and small molecules on Ru, Rh and Ir, derived from measurements, the mean absolute error was 0.33 eV (29% of the mean size) in rev-vdW-DF2, 0.49 (43%) in r²SCAN+rVV10, 0.33 (29%) in optB88-vdW and 0.29 (25%) in RPBE. In rev-vdW-DF2, all of them were too strong. RPBE's error is mostly that of NH₃ and two alkanes, which it binds too weakly or not at all. In rev-vdW-DF2, 7 differences between them of over 0.2 eV (0.61 on average) were 25% off, and 100% had the right sign. So rev-vdW-DF2 missed our pass mark (0.2 eV and 25%, with differences under 50% off and 85% right in sign). Trends between faces are barely tested. No measured case had a halogen, a precursor or a large ligand, or was on Mo or a compound."], "members": [{"member": "Co(0001)", "rev-vdW-DF2": -0.2, "r²SCAN+rVV10": -0.08, "optB88-vdW": -0.12, "RPBE": -0.05}, {"member": "Ir(111)", "rev-vdW-DF2": -0.12, "r²SCAN+rVV10": -0.18, "optB88-vdW": -0.04, "RPBE": -0.03}, {"member": "Ru(0001)", "rev-vdW-DF2": -0.27, "r²SCAN+rVV10": -0.3, "optB88-vdW": -0.18, "RPBE": -0.19}], "agreement": {"margin": 0.05, "all methods but RPBE": {"on_each_member's_sign": {"agree": 2, "disagree": 0, "too_close_to_tell": 1}, "on_each_pair's_order": {"agree": 2, "disagree": 1}}, "all methods": {"on_each_member's_sign": {"agree": 1, "disagree": 0, "too_close_to_tell": 2}, "on_each_pair's_order": {"agree": 2, "disagree": 1}}, "r²SCAN+rVV10 against rev-vdW-DF2": {"on_each_member's_sign": {"agree": 3, "disagree": 0}, "on_each_pair's_order": {"agree": 2, "disagree": 1}, "mean_difference": 0.01, "mean_absolute_difference_as_percent_of_the_mean_size": 35.6, "mean_absolute_difference_in_changes_between_members_as_percent_of_their_mean_size": 120.0}, "optB88-vdW against rev-vdW-DF2": {"on_each_member's_sign": {"agree": 2, "disagree": 0, "too_close_to_tell": 1}, "on_each_pair's_order": {"agree": 3, "disagree": 0}, "mean_difference": 0.0833, "mean_absolute_difference_as_percent_of_the_mean_size": 42.4, "mean_absolute_difference_in_changes_between_members_as_percent_of_their_mean_size": 6.7}, "RPBE against rev-vdW-DF2": {"on_each_member's_sign": {"agree": 1, "disagree": 0, "too_close_to_tell": 2}, "on_each_pair's_order": {"agree": 2, "disagree": 0, "too_close_to_tell": 1}, "mean_difference": 0.107, "mean_absolute_difference_as_percent_of_the_mean_size": 54.2, "mean_absolute_difference_in_changes_between_members_as_percent_of_their_mean_size": 46.7}}}, {"quantity": "the barrier, as the rise from the reactants to the highest of them, the top and the products, in eV", "methods_and_checks": ["Plane-wave PAW DFT. rev-vdW-DF2 made the structures and vibrations, from starts that learned potentials proposed, and r²SCAN+rVV10, optB88-vdW and RPBE are single points on those structures. optB88-vdW is close kin to rev-vdW-DF2, so their agreement shows little, and RPBE has no dispersion, so it binds large fragments too weakly. A star marks what is adsorbed. Each fragment is alone in its cell on a clean face, where a film that grows is crowded and rough. Energies are electronic, with no zero-point energy unless they say so. Against 15 barriers of small molecules on Ru, Rh, Ir and NiAl, derived from measurements (three are those of functionals that match molecular beams, one of them RPBE), the mean absolute error was 0.41 eV (46% of the mean size) in rev-vdW-DF2, 0.50 (55%) in r²SCAN+rVV10, 0.35 (39%) in optB88-vdW and 0.16 (18%) in RPBE. On average rev-vdW-DF2 put the 7 from the gas 0.56 eV (77%) too low, the 5 splittings on the surface 0.29 eV (31%) too low and the 3 recombinations 0.28 eV (22%) too high. In rev-vdW-DF2, 29 differences between them of over 0.2 eV (0.87 on average) were 58% off, and 86% had the right sign. So rev-vdW-DF2 missed our pass mark (0.2 eV and 25%, with differences under 50% off and 85% right in sign). RPBE met it. Trends between faces are barely tested. No measured case had a halogen, a precursor or a large ligand, or was on Mo or a silicide."], "members": [{"member": "Co(0001)", "rev-vdW-DF2": 0.41, "r²SCAN+rVV10": 0.59, "optB88-vdW": 0.49, "RPBE": 0.54}, {"member": "Ir(111)", "rev-vdW-DF2": 0.45, "r²SCAN+rVV10": 0.4, "optB88-vdW": 0.56, "RPBE": 0.54}, {"member": "Ru(0001)", "rev-vdW-DF2": 0.35, "r²SCAN+rVV10": 0.36, "optB88-vdW": 0.39, "RPBE": 0.38}], "agreement": {"margin": 0.05, "all methods but RPBE": {"on_each_member's_sign": {"agree": 3, "disagree": 0}, "on_each_pair's_order": {"agree": 1, "disagree": 1, "too_close_to_tell": 1}}, "all methods": {"on_each_member's_sign": {"agree": 3, "disagree": 0}, "on_each_pair's_order": {"agree": 1, "disagree": 1, "too_close_to_tell": 1}}, "r²SCAN+rVV10 against rev-vdW-DF2": {"on_each_member's_sign": {"agree": 3, "disagree": 0}, "on_each_pair's_order": {"agree": 1, "disagree": 0, "too_close_to_tell": 2}, "mean_difference": 0.0467, "mean_absolute_difference_as_percent_of_the_mean_size": 19.8, "mean_absolute_difference_in_changes_between_members_as_percent_of_their_mean_size": 230.0}, "optB88-vdW against rev-vdW-DF2": {"on_each_member's_sign": {"agree": 3, "disagree": 0}, "on_each_pair's_order": {"agree": 2, "disagree": 0, "too_close_to_tell": 1}, "mean_difference": 0.0767, "mean_absolute_difference_as_percent_of_the_mean_size": 19.0, "mean_absolute_difference_in_changes_between_members_as_percent_of_their_mean_size": 70.0}, "RPBE against rev-vdW-DF2": {"on_each_member's_sign": {"agree": 3, "disagree": 0}, "on_each_pair's_order": {"agree": 2, "disagree": 0, "too_close_to_tell": 1}, "mean_difference": 0.0833, "mean_absolute_difference_as_percent_of_the_mean_size": 20.7, "mean_absolute_difference_in_changes_between_members_as_percent_of_their_mean_size": 100.0}}}]}